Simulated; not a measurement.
{"formula": "K3NaBe2H8", "space_group": "P-3m1", "property": "refractive index and optical absorption", "method": {"name": "r²SCAN by independent particles, moved to HSE06's gap, without excitons, local fields, phonons or spin–orbit coupling", "program": "dft", "known_error": "In our tests on 54 crystals with direct gaps over 1.2 eV, it missed the refractive index measured below the gap by 3% on average, while Abbe numbers were about a quarter too high, and absorption near the edge was often only half the measured."}, "notes": ["Coordinates of k are in the reciprocal axes of the conventional cell.", "The remaining notes are on the crystal's structure and ground state.", "The gap in r²SCAN is typically 20 to 30% too narrow, by our tests."], "values": {"refractive_index_at_long_wavelengths": 1.62, "electronic_permittivity": 2.62, "refractive_index_at_589_nm": 1.65, "refractive_index_at_589_nm_by_polarisation": {"across c": 1.65, "along c": 1.64}, "birefringence_at_long_wavelengths": 0.011, "birefringence_at_589_nm": 0.012, "abbe_number": 31, "onset_of_direct_absorption_at_1_per_μm_eV": 6.1, "onset_above_band_gap_eV": 0.49, "onset_of_direct_absorption_at_10_per_μm_eV": 6.43, "direct_absorption_at_589_nm_per_μm": 0, "efficiency_of_an_ideal_solar_cell_0.5_μm_thick_by_direct_absorption_percent": 0.0}, "structure": {"cell": {"a": 5.501, "c": 7.273}, "sites": [["K", "1a", 0, 0, 0], ["K", "2d", "1/3", "2/3", 0.3102], ["Na", "1b", 0, 0, 0.5], ["Be", "2d", "1/3", "2/3", 0.7544], ["H", "2d", "1/3", "2/3", 0.9504], ["H", "6i", 0.1902, 0.8098, 0.6822]], "relaxed_in": "r²SCAN", "starting_structure": "a calculated one, made by putting other elements into a structure from the Materials Project or the Crystallography Open Database and relaxing it with the learned potential PET-OMat"}, "ground_state": {"method": "r²SCAN", "program": "dft", "energy_above_hull_meV_per_atom": 11, "magnetic_order": "none"}, "notes_on_the_results": {"notes": ["Every transition is moved up by 0.62 eV, which makes the least direct gap 6.10 eV, as in HSE06. The band gap in HSE06 is 5.61 eV, and without phonons nothing is absorbed between the two.", "The transition across r²SCAN's least direct gap, at a point near k = (0.31, 0.31, 0), is allowed: its Kane energy 2|p|²/m is 1.05 eV, as a mean over polarisations (1.6 across c and 0.02 along c).", "Some polarisation reaches 1 per μm at 6.10 eV, and at 6.24 eV all of them do, a spread of 0.14 eV. By axis, it is first reached at 6.10 eV across c and 6.24 eV along c.", "Up to 13 eV, the mean ε₂, smoothed by 0.1 eV, has a peak of 6.6 at 7.5 eV.", "The onsets share the error of HSE06's gap. In our tests on crystals other than halides to which it gave 4 to 6 eV, HSE06 missed 14 measured band gaps by 0.4 eV on average, nearly always too narrow, and 28 edges of absorption by as much, either way."]}, "run_times": {"this_property": ["HSE06 single point with band energies (14 atoms, 36 k-points, bands at 3 k-points): 7 s on 16 vCPUs (Intel Xeon).", "r²SCAN single point with independent-particle optics (14 atoms, 100 k-points, 66 bands, k·p interpolation between the k-points): 26 s on 4 vCPUs (Intel Xeon).", "r²SCAN single point with independent-particle optics (14 atoms, 100 k-points, 1 k-point for the optics, 27 empty bands): 9 s on 4 vCPUs (Intel Xeon).", "Together these used 4.2 vCPU-minutes."]}}